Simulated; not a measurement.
{"formula": "Hf3TiN", "space_group": "Pm-3m", "property": "electric field gradients and quadrupole couplings", "method": {"name": "r²SCAN", "program": "dft", "known_error": "In our tests on 74 crystals, none a known magnet or with a U, 83 quadrupole couplings lay typically 10% from the measured ones, but small ones can be far off, and in four salts with nearly degenerate d orbitals Fe's Mössbauer splittings were mostly 1.6 to 3 times too large."}, "notes": ["The gradients are for atoms at rest. Vzz is the tensor's principal value of largest size. A coupling is the size of eQVzz/h, for the isotope's tabulated quadrupole moment Q (Stone, IAEA, INDC(NDS)-0833, 2021).", "Spin–orbit coupling is left out, which can move the gradients at and beside Hf. In our tests it moved some heavy elements' by next to nothing, and Bi's in Bi₂Se₃ by over half.", "The gradients are those of the magnetic state, whose order, uneven filling of the orbitals or slight distortion can give a site a gradient or an asymmetry that the structure's symmetry forbids. Where it makes a site's atoms differ, the largest is given. An NQR line leaves out the hyperfine field of that order, which would split it.", "The remaining notes are on the crystal's structure and ground state.", "r²SCAN can give a metal moments that are too large, or that the real one lacks, and can choose the wrong order."], "structure": {"cell": {"a": 4.442}, "sites": [["Hf", "3c", 0, 0.5, 0.5], ["Ti", "1a", 0, 0, 0], ["N", "1b", 0.5, 0.5, 0.5]], "relaxed_in": "r²SCAN", "starting_structure": "a calculated one from the Alexandria database"}, "values": {"sites": {"Hf": {"Vzz_1e21_V_per_m2": -28.8, "asymmetry": 0.0, "Vzz_axis": "along ⟨100⟩ (towards a neighbouring N)", "isotope": "177Hf", "quadrupole_coupling_size_MHz": 2345, "highest_NQR_line_MHz": 502}, "Ti": {"Vzz_1e21_V_per_m2": 0.0}, "N": {"Vzz_1e21_V_per_m2": 0.0}}}, "ground_state": {"method": "r²SCAN", "program": "dft", "energy_above_hull_meV_per_atom": 101, "magnetic_order": "antiferromagnetic"}, "notes_on_the_results": {"notes": ["Among the atoms of Hf, Vzz lies along 3 different directions."]}, "run_times": {"this_property": ["r²SCAN single point with electric field gradients, 2 runs (10 atoms, spin-polarised): 16 s (10×10×10 k-mesh) and 36 s (13×13×13 k-mesh) on 16 vCPUs (AMD EPYC)."]}}